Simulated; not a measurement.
{"formula": "Rb2LiMnH6", "space_group": "P-3m1", "property": "electric field gradients and quadrupole couplings", "method": {"name": "r²SCAN", "program": "dft", "known_error": "In our tests on 74 crystals, none a known magnet or with a U, 83 quadrupole couplings lay typically 10% from the measured ones, but small ones can be far off, and in four salts with nearly degenerate d orbitals Fe's Mössbauer splittings were mostly 1.6 to 3 times too large."}, "notes": ["The gradients are for atoms at rest. Vzz is the tensor's principal value of largest size. A coupling is the size of eQVzz/h, for the isotope's tabulated quadrupole moment Q (Stone, IAEA, INDC(NDS)-0833, 2021).", "The gradients are those of the magnetic state, whose order, uneven filling of the orbitals or slight distortion can give a site a gradient or an asymmetry that the structure's symmetry forbids. Where it makes a site's atoms differ, the largest is given. An NQR line leaves out the hyperfine field of that order, which would split it.", "Our tests had no ²H.", "The remaining notes are on the crystal's structure and ground state.", "r²SCAN can choose the wrong magnetic order, or give one to a crystal that really has none."], "caution": "The crystal's structure or ground state is in some doubt; see the notes after the results.", "structure": {"cell": {"a": 5.906, "c": 4.868}, "sites": [["Rb", "2d", "1/3", "2/3", 0.2514], ["Li", "1a", 0, 0, 0], ["Mn", "1b", 0, 0, 0.5], ["H", "6i", 0.1313, 0.8687, 0.7036]], "relaxed_in": "r²SCAN", "starting_structure": "a calculated one, made by putting other elements into a structure from the Materials Project or the Crystallography Open Database and relaxing it with the learned potential PET-OMat"}, "values": {"sites": {"Rb": {"Vzz_1e21_V_per_m2": 3.73, "asymmetry": 0.0, "isotope": "87Rb", "quadrupole_coupling_size_MHz": 12.0, "highest_NQR_line_MHz": 6.01}, "Li": {"Vzz_1e21_V_per_m2": -0.33, "asymmetry": 0.0, "isotope": "7Li", "quadrupole_coupling_size_MHz": 0.319, "highest_NQR_line_MHz": 0.159}, "Mn": {"Vzz_1e21_V_per_m2": -13.2, "asymmetry": 0.0, "Vzz_axis": "along c", "isotope": "55Mn", "quadrupole_coupling_size_MHz": 105, "highest_NQR_line_MHz": 31.5}, "H": {"Vzz_1e21_V_per_m2": 0.72, "asymmetry": 0.05, "isotope": "2H", "quadrupole_coupling_size_MHz": 0.05, "highest_NQR_line_MHz": 0.038}}}, "ground_state": {"method": "r²SCAN", "program": "dft", "energy_above_hull_meV_per_atom": 0, "magnetic_order": "ferromagnetic", "kind_of_order_is_decided_in_this_method": false}, "notes_on_the_results": {"notes": ["By Löwdin's projections, Mn's d orbitals hold 5.76 electrons, and dxy + dx²−y² − (dxz + dyz)/2 − dz² is −0.79, with z along the axis of Vzz. These counts move charge from anions to cations, so they compare only between sites with like neighbours, and to about 0.03 electron. A positive imbalance makes Vzz more positive, but uneven p orbitals, which aren't counted, often outweigh it.", "The remaining notes are on the crystal's structure and ground state.", "The magnetic order is undecided, since the lowest states are too close to rank with confidence.", "The gap depends on the order: in r²SCAN and on the same k-points, another state, with opposed spins and no net moment, has a gap that is 0.05 eV wider.", "Without a U, the gap in r²SCAN of a compound with moments on an open d shell can be several times too narrow."]}, "run_times": {"this_property": ["r²SCAN single point with electric field gradients (10 atoms, 384 k-points, spin-polarised): 33 s on 4 vCPUs (Intel Xeon).", "r²SCAN single point (10 atoms, 384 k-points, spin-polarised): 43 s on 4 vCPUs (Intel Xeon).", "Together these used 5.1 vCPU-minutes."]}}